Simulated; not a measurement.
{"formula": "YZnPO", "space_group": "R-3m", "property": "point defect", "of": {"defect": "Ho on Y's site"}, "method": {"name": "r²SCAN supercell at one k-point, searched from several starting structures in PBEsol, corrected for its size, and set against HSE06's band edges, with the 4f electrons of Ho held in the core, as many as Ho³⁺ has", "program": "VASP 6.6.1, with our DFT code for the band edges and the permittivity, and pydefect 0.10.1 for the correction", "known_error": "This sort of defect wasn't checked systematically, but donors' levels deeper than 0.1 eV were 0.4 eV from measured ones on average, and anion vacancies' 0.6 eV; any level at which the 4f shell of Ho gains or loses an electron is missing, and so is any charge that needs one; formation energies were 0.5 eV off for Schottky and Frenkel pairs, nearly all in halides, and a like calculation of neutral oxygen vacancies was 0.8 eV off."}, "notes": ["Charges from +2 to −2 were calculated, in a supercell of 56 atoms whose images lie 10.3 Å apart. There, at one mean-value k-point, away from Γ, VASP relaxed 15 defect structures with PBEsol, and then, with r²SCAN, the best at each charge that the defect held. A relaxation stops, often at its first step in the second functional, once it is predicted to gain under 4 meV more in the first or 8 meV in the second, and that gain is counted. One that runs out of steps may have up to 50 meV left. The size correction (after Kumagai and Oba) uses a static permittivity of 16 to 21 by axis.", "The 4f electrons of Ho are held in the core, so any band edge, level or trapping that they would bring is left out.", "O₂ is taken as no richer than at 1000 K and 1 bar, and all else is at 0 K.", "The remaining notes are on the crystal's structure and ground state.", "The gap in r²SCAN is typically 20 to 30% too narrow, by our tests."], "caution": "The crystal's structure or ground state is in some doubt; see the notes after the results.", "values": {"host_band_gap_eV": 2.04, "stable_charges": [0, -1], "transition_levels": [{"charges": "0/-1", "above_valence_band_eV": 1.99, "below_conduction_band_eV": 0.06}], "formation_energy_with_fermi_level_at_valence_band_top_eV": {"0": 0.08, "-1": 2.07, "-2": 4.22}, "formation_energy_with_fermi_level_in_mid_gap_eV": 0.08, "growth_for_these_energies": {"favours_the_defect": "most", "chemical_potentials_from_elements_at_0_K_eV": {"Ho": -2.94, "Y": -2.82}, "in_equilibrium_with": ["solid HoZnPO (structure by analogy)"]}, "unpaired_electrons_outside_4f_shells": {"0": 0, "-1": 1}}, "structure": {"cell": {"a": 3.875, "c": 30.299}, "sites": [["Y", "6c", 0, 0, 0.1203], ["Zn", "6c", 0, 0, 0.3037], ["P", "6c", 0, 0, 0.3877], ["O", "6c", 0, 0, 0.1945]], "relaxed_in": "r²SCAN", "starting_structure": "a calculated one from the Materials Project"}, "ground_state": {"method": "r²SCAN", "program": "our DFT code", "energy_above_hull_meV_per_atom": 0, "magnetic_order": "none"}, "notes_on_the_results": {"notes": ["Aligned by the mean electrostatic potential, HSE06's valence-band top lies 0.29 eV below r²SCAN's, and its conduction-band bottom 0.18 eV above r²SCAN's, whose gap is 1.57 eV with the supercell's settings. Unless it is said below, a deep level stays put while those edges move, so its depth changes by that edge's shift.", "At a charge of 0, it has 4 O at 2.23 to 2.29 Å and 3 P at 3.01 Å, where Y had 4 O at 2.25 to 2.31 Å and 3 P at 3.00 Å. At a charge of −1, with one unpaired electron and 63% of the atoms' spin on six Y, it has 4 O at 2.22 to 2.28 Å and 3 P at 3.00 to 3.03 Å, where Y had 4 O at 2.25 to 2.31 Å and 3 P at 3.00 Å.", "At a charge of −2, where it isn't stable, the last carriers may be the band's own, which only so small a cell holds near the defect. The level (0/−1) lies inside r²SCAN's own conduction band, and would leave the gap if it moved with that edge to HSE06's. The level (0/−1) lies so near the conduction-band bottom that the charge −1 may not be stable. An electron that might trap itself beside it wasn't sought. Only the nearest neighbours are listed, so longer bonds may be left out.", "The remaining notes are on the crystal's structure and ground state.", "Learned potentials relaxed some other structures of this formula and put them higher, and DFT didn't calculate them, so one may still be lower."]}, "run_times": {"this_property": ["Our DFT code, r²SCAN single point (8 atoms, 100 k-points): 6 s on 4 vCPUs (AMD EPYC).", "Our DFT code, HSE06 single point with band energies (8 atoms, 100 k-points, bands at 2 k-points): 32 s on 16 vCPUs (AMD EPYC).", "Our DFT code, r²SCAN single point with band energies (8 atoms, 169 k-points, bands at 4 k-points): 7 s on 4 vCPUs (AMD EPYC).", "Our DFT code, r²SCAN DFPT Γ-point phonons, permittivity and Born charges with their ground state (8 atoms, 121 k-points, further k-points of its own for the field's response): 25 s on 16 vCPUs (AMD EPYC).", "pydefect, finite-size charge corrections, 14 runs: 2 to 3 s each on 4 vCPUs (AMD EPYC), summing to 39 s.", "Its runs, timed or not, include those on the perfect crystal, and any on an element, but not those behind its hull of competing phases."]}}